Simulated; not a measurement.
{"fragment": "AlCl3", "formula": "AlCl3", "covered_by": "Me-amd*, 4 in the cell, or 2.2 a nm²", "abbreviations": {"Me-amd": "N,N'-dimethylacetamidinate, C4H9N2"}, "face": "θ-CuAl₂(001)", "about": "Part of a network of reactions for the thermal atomic layer deposition of CuAl2 on itself. The slab was cut from the crystal at rev-vdW-DF2's lattice (a = 6.044, c = 4.870 Å), and is 7.1 Å thick, with its lowest 55% of atoms held and Al outermost. In rev-vdW-DF2 it had the lowest surface energy of 29 endings of 9 low-index faces that aren't polar, each in its smallest cell, at chemical potentials midway between those of the film's equilibria with its two neighbouring solids. In rev-vdW-DF2's tests of this slab with Cl, CO and an adatom, a finer k-mesh than the energies' moved an energy of adsorption by up to 0.07 eV (5.8%), a wider cell (where the site was the same) by 0.02 eV (1.8%), and more held layers by 0.10 eV (8.0%), where the percentages are of those energies' mean size. The film is taken to be this form of the crystal, though it may grow in another, or be amorphous.", "method": "Plane-wave PAW DFT in our DFT code. rev-vdW-DF2 made the structures and vibrations, from starts that learned potentials proposed, and r²SCAN+rVV10, optB88-vdW and RPBE are single points on those structures. optB88-vdW is close kin to rev-vdW-DF2, so their agreement shows little. RPBE has no dispersion, so it binds large fragments too weakly, to the slab and to each other. A star marks what is adsorbed. Energies are electronic, with no zero-point energy unless they say so. PET-MAD ran with D3 dispersion. The slab is Al80Cu30, with its lowest 60 atoms held, in a cell of 1.83 nm² by 27.5 Å, with a dipole correction. Its k-mesh is 2×2 shifted for structures and 3×3 for energies, which are extrapolated from a Gaussian smearing of 0.2 eV. Each energy had a search for lower electronic states. rev-vdW-DF2's also tested for a magnet, and the other methods have spin only where it found one. In a bond or a structure the slab's atoms are marked (s) and the layer's (l), and z is from the slab's highest atom under the layer alone. Atoms count as bonded within 1.22 times the sum of their covalent radii plus 0.1 Å, and hollows of different stacking aren't told apart. Wavenumbers are with the slab held still, so by the reduced mass the stretch of a bond to one of its atoms is too low, by up to about half where that atom is much the lighter. The layer is held still too, so the stretch of a heavy atom's bond to one of its light atoms can be several times too low. The layer's copies are spectators, and whatever the equation names is added to them. Every structure has that same count, which stay whole on the slab but are arranged anew, and its energy is taken against the layer alone, as its own search arranged it, which needn't be the lowest way. What is added can squeeze the spectators into the rest of a small cell, which can cost more than on a wide face at this coverage. Only a metal atom that is added, bare or in a complex, may bond to spectators, and not if one of its ligands is their like. Any other bond to one counts as another species, and so as another step. Whether such a layer would form, or last at a process's temperature, isn't tested here.", "the_layer_alone_in_rev-vdW-DF2": {"copies_by_their_bonds": {"N to 1 Al (×2)": 4}}, "known_errors": ["Against 9 binding energies of H, O and small molecules on Ru, Rh and Ir, derived from measurements, the mean absolute error was 0.33 eV (29% of the mean size) in rev-vdW-DF2, 0.49 (43%) in r²SCAN+rVV10, 0.33 (29%) in optB88-vdW and 0.29 (25%) in RPBE. In rev-vdW-DF2, all of them were too strong. RPBE's error is mostly that of NH₃ and two alkanes, which it binds too weakly or not at all. In rev-vdW-DF2, 7 differences between them of over 0.2 eV (0.61 on average) were 25% off, and 100% had the right sign. So rev-vdW-DF2 missed our pass mark (0.2 eV and 25%, with differences under 50% off and 85% right in sign). Trends between faces are barely tested. No measured case had a halogen, a precursor or a large ligand, or was on Mo or a compound.", "In all 26 whole reactions that were checked against tabulated enthalpies (of metal halides, carbonyls and RuO₄), all four methods put the way from the gaseous precursor to the film too far uphill, by a mean 1.6 to 1.9 eV a molecule (47% to 57% of the mean size). Their spread doesn't show this error, and how it's shared among the steps is unknown.", "That check is of clean faces. Among spectators only two values were checked, water's binding among O on Ru and CO's barrier to burning among O on Rh (with 0.44 of a layer, against the measured 0.5), and the mean absolute error was 0.18 eV (20% of the mean size) in rev-vdW-DF2, 0.33 (37%) in r²SCAN+rVV10, 0.18 (21%) in optB88-vdW and 0.27 (30%) in RPBE. These are too few for a pass.", "A lower arrangement may exist. A fragment that is no step's reactant has seldom had such a start.", "Of 161 random states and tops on covered faces, a search twice as long from another seed found one lower by over 0.1 eV for 29 (18%), by 1.12 eV at most, and only a higher one for 25. It found one for 1 of the 2 that had none.", "In 14 random cases with no spin in the narrower cells, VASP's r²SCAN+rVV10 gave the saddles' heights over their two ends within 0.008 eV of this program's on average (1.0% of their mean size), and 0.04 eV at worst."], "search": "The learned potential PET-MAD relaxed 56 starts, and then 32 changes to the lowest. The starts brought the free molecule down onto the layer or into a hole in it, or took its poses from the clean face, so a lower form may lie behind a barrier. Another learned potential relaxed the lowest again. DFT relaxed 5 of the proposed structures.", "reaction": "AlCl3(g) → AlCl3*", "its_energy_eV": {"covered": {"rev-vdW-DF2": -2.25, "r²SCAN+rVV10": -2.28, "optB88-vdW": -2.47, "RPBE": -0.71, "range": "1.76 eV, 91% of their mean size (0.22 eV without RPBE)", "signs": "agree"}, "clean": {"rev-vdW-DF2": -1.83, "r²SCAN+rVV10": -1.8, "optB88-vdW": -1.92, "RPBE": -1.13}}, "rise_from_the_clean_face_eV": {"rev-vdW-DF2": -0.42, "r²SCAN+rVV10": -0.48, "optB88-vdW": -0.54, "RPBE": 0.42, "range": "0.96 eV, 206% of their mean size (0.12 eV without RPBE)", "signs": "differ, but only by RPBE's"}, "entrance": "PET-MAD pressed the molecule through the layer onto the slab and lifted it off in several ways, and DFT relaxed only the highest point of the lowest one or two, with the height of its centre held and springs that keep its bonds from stretching far, which can raise it. A point whose layer then moved by over 0.8 Å is passed over, so the easiest way in may be lower. It lay 6.3 Å from the slab, and at -0.24 eV against the free molecule in rev-vdW-DF2. So no clear barrier over the gas was seen, but the potential may hide one further in. The layer moved by up to 0.6 Å in that relaxation, so a point further in may lie higher.", "in_rev-vdW-DF2": {"bonded": "Al to 1 Al; Cl to 1 Al", "bonded_on_the_clean_face": "Al to 1 Al; Cl to 1 Al (×2)", "bonds_to_the_slab_Å": {"Al1–Al(s)": [2.57], "Cl4–Al(s)": [2.44]}, "own_bonds_Å": {"Al1–Cl2": 2.21, "Al1–Cl3": 2.19, "Al1–Cl4": 2.32}, "bader_charge_e": -1.21, "bader_charges_e": {"Al1": 1.34, "Cl2": -0.83, "Cl3": -0.84, "Cl4": -0.88}, "work_function_eV": {"the_layer_alone": 2.29, "with_it": 3.13}, "wavenumbers_cm-1": "31 62 72 75 82 124 137 160 214 310 394 430", "to_the_nearest_spectators_Å": ["Cl4–H(l) 2.85", "Cl2–H(l) 2.95", "Al1–H(l) 2.99"], "structure_Å": "Al1 0.00 0.00 2.35; Cl2 -1.39 -1.43 3.30; Cl3 1.49 0.66 3.83; Cl4 -1.38 1.86 2.23; Al(s) 0.72 -0.37 -0.09; Al(s) -1.59 2.07 -0.19; H(l) -0.17 4.38 1.70; H(l) -3.57 -3.42 3.31; H(l) 1.75 -2.20 3.38"}, "notes": ["Some of the clean face's values are from a cell of another width."], "run_times": ["a search for a fragment's layers with the learned potential PET-MAD (230 atoms): 6,052 s on 16 vCPUs (AMD EPYC).", "anneals by molecular dynamics, and relaxations with a learned potential, and not DFT (170 atoms): 183 s on one shared H100.", "relaxations with a learned potential, and not DFT, 2 runs (170 to 174 atoms): 3 s each on one shared H100.", "rev-vdW-DF2 relaxation of a slab in our DFT code, 10 runs (170 to 174 atoms): 210 to 1,090 s each on 16 vCPUs (AMD EPYC, Intel Xeon).", "rev-vdW-DF2 single point on a slab in our DFT code, with a search for lower electronic states, 4 runs (170 to 174 atoms): 46 to 1,018 s each on 16 vCPUs (AMD EPYC, Intel Xeon).", "a search for a fragment's poses with the learned potential PET-MAD (114 atoms): 880 s on 16 vCPUs (Intel Xeon).", "a search for a fragment's poses among spectators with the learned potential PET-MAD (174 atoms): 1,850 s on 16 vCPUs (Intel Xeon).", "r²SCAN+rVV10 single point on a slab in our DFT code, with a search for lower electronic states, 2 runs (170 to 174 atoms): 278 to 362 s each on 16 vCPUs (AMD EPYC).", "optB88-vdW single point on a slab in our DFT code, with a search for lower electronic states, 2 runs (170 to 174 atoms): 110 to 121 s each on 16 vCPUs (AMD EPYC).", "RPBE single point on a slab in our DFT code, with a search for lower electronic states, 2 runs (170 to 174 atoms): 63 to 91 s each on 16 vCPUs (AMD EPYC, Intel Xeon).", "rev-vdW-DF2 force constants of an adsorbate by finite differences in our DFT code (174 atoms): 656 s on 16 vCPUs (AMD EPYC).", "rev-vdW-DF2 relaxation with a molecule's height held in our DFT code, with the learned potential PET-MAD choosing the steps, 2 runs (174 atoms): 291 to 569 s each on 16 vCPUs (AMD EPYC, Intel Xeon).", "r²SCAN+rVV10 single point on a slab in our DFT code, with a search for lower electronic states (174 atoms): 387 s on 32 vCPUs (AMD EPYC).", "optB88-vdW single point on a slab in our DFT code, with a search for lower electronic states (174 atoms): 283 s on 32 vCPUs (AMD EPYC).", "RPBE single point on a slab in our DFT code, with a search for lower electronic states (174 atoms): 205 s on 32 vCPUs (AMD EPYC)."]}